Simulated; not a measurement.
{"formula": "Fe3Ga", "space_group": "Pm-3n", "property": "magnetic moments under pressure", "method": {"name": "r²SCAN, from cells of slightly less and more volume with the shape and atoms relaxed, at 0 K", "program": "dft", "known_error": "In our tests of r²SCAN on three strongly magnetic metals, the net moment's fall with pressure was within 12% of the measured one in two of them, but three times too small in YFe₂, and in 29 crystals whose d ln m/d ln V was 1 or more, another meta-GGA found no magnetic order in half, and typically differed by a factor of two in the rest."}, "notes": ["The remaining notes are on the crystal's structure and ground state.", "r²SCAN puts the magnetic metals Cr, Fe and Co too low in energy beside many of their compounds, so one that has been made can seem unstable, most of all where that element is among its competing phases.", "r²SCAN can give a metal moments that are too large, or that the real one lacks, and can choose the wrong order."], "caution": "Some of these results are doubtful; see the notes after them.", "structure": {"cell": {"a": 4.62}, "sites": [["Fe", "6c", 0.25, 0, 0.5], ["Ga", "2a", 0, 0, 0]], "relaxed_in": "r²SCAN", "starting_structure": "a calculated one from the Alexandria database"}, "values": {"log_moment_slope_with_log_volume": 0.59, "hydrostatic_bulk_modulus_GPa": 155}, "ground_state": {"method": "r²SCAN", "program": "dft", "energy_above_hull_meV_per_atom": 72, "magnetic_order": "ferromagnetic"}, "notes_on_the_results": {"notes": ["With 2% less and more volume (steps of 0.02 in ln V), and the shape and atoms relaxed, in the same magnetic order, the pressure changes by +3.23 and −2.98 GPa, which is a bulk modulus of 155 GPa.", "The integral of the spin density's size, which is 2.22 μB per atom, changes by −1.22% when squeezed and by +1.15% when stretched, so d ln m/d ln V is 0.59. The net moment changes by −0.077 and +0.071 μB per formula unit.", "Its elastic constants give a hydrostatic bulk modulus of 144 GPa instead, so the modulus and any slopes are rough.", "The remaining notes are on the crystal's structure and ground state.", "The crystal lies 72 meV per atom above another structure of this formula, a measured one (COD 1525358) in space group Pm-3m."]}, "run_times": {"this_property": ["r²SCAN relaxation in a fixed cell, 3 runs (8 atoms, 864 k-points, spin-polarised, 1 step): 8 to 12 s each on 16 vCPUs (Intel Xeon), summing to 29 s."]}}